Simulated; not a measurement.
{"material": "amorphous Sc₁O₁.₀₉N₀.₂₇ on Si", "family": "amorphous insulators on silicon, germanium and other cubic channels", "design": {"channel": "Si", "host": "Sc", "guest": null, "share": 0.4, "nitrogen": 0.2}, "what": "one periodic stack of amorphous Sc₁O₁.₀₉N₀.₂₇ and Si(001), with two interfaces", "formula": "Sc51N17O67Si88", "method": "A stack is periodic, with two abrupt interfaces on Si(001), and has no native oxide, interlayer, hydrogen or fixed charge. The insulator has just enough extra anions to take the electrons of the faces' cut bonds. The insulator was melted and quenched between the faces by the learned potential PET-MAD, with every mass set to 25 u, under restraints that keep the channel whole, its back bonds free of anions, the anions apart and the film unpolarised. Then r²SCAN relaxed it for up to about eight steps at one k-point, with the channel's inner planes held, and lined up the two sides by the potentials at their atoms. The insulator's edges are medians over 6 cells of the glass alone, which PET-MAD quenched and r²SCAN relaxed. They are from PBE0 with 1/ε∞ of exact exchange, in one snapshot of PET-MAD's zero-point and 300 K vibrations. The channel's edges are HSE06's at r²SCAN's lattice, with the valence edge raised as spin–orbit coupling raises r²SCAN's. The code is our DFT code, but for the channel's lattice and spin–orbit shift and the glass's ε∞, which are VASP's.", "check_against_measurements": {"summary": "This method failed its check, against internal photoemission from one group on 12 channels and photoemission from seven groups on silicon. Between channels, a change in the insulator's conduction edge over the channel's valence edge was 0.68 eV off (root mean square), where 0.5 was allowed and predicting no change gives 0.70. A change of insulator was 0.69 eV off for electrons, against 0.64, and 0.87 for holes, against 0.92. Without silica, both were about twice as far off as predicting no change. Against internal photoemission, the conduction edges of insulators other than silica lay 0.5 eV too low on silicon, on average, and 0.5 eV too high on germanium. Barriers for holes were 0.7 eV too high on average, and Al₂O₃'s and HfO₂'s on silicon 0.9 to 2.3 eV too high. Nine of the alloy channels weren't compared, SiGe among them. The channel's gap, which the barrier for electrons subtracts, is unchecked, as are the density, the permittivity and the bonds.", "properties": {}}, "caveats": ["The potential feels no long-range field, and it sets where the ions near the interface end up, and so the interface's dipole. Melting eight pairs again in r²SCAN moved their mean barriers by up to 0.7 eV, and the standard errors leave that out.", "A stack has a gap if r²SCAN gives it over 0.3 eV at its one k-point. The others are averaged in, and the mean is unsound if they are the majority.", "By our own rule, a cell is partly crystallised if its cations' strongest Bragg peak is over half a perfect crystal's. Glassy ones have 0.15 to 0.4 of it, and some lie between.", "The hybrid's gaps of these glasses can miss those of real films by about 2 eV either way. Silica's is 9.9 eV against a measured 8.9 (Afanas'ev and Stesmans, 2000)."], "against_photoemission": "This very pair wasn't compared. In the check's Sc₂O₃ on Si, the insulator's conduction edge over the channel's valence edge is 0.33 eV below one group's measured value, and the barrier for holes is 0.51 eV above what follows from that group's gap of the insulator. Nitrogen moves the valence edge, and this design may miss by another amount.", "this_stack": {"electron_barrier_ev": 0.897, "hole_barrier_ev": 2.244, "r2scan_gap_at_one_k_point_ev": 1.105}, "mean_of_all_stacks": {"electron_barrier_ev": 1.102, "hole_barrier_ev": 2.039, "percent_with_a_gap": 90.0}, "partly_crystallised": false, "strongest_bragg_peak_of_the_cations": 0.296, "mean_atom_of_the_channel_faces": {"bonds_to_insulator_anions": 2.0, "bonds_to_insulator_cations": 0.062, "bonds_along_the_face": 0.0, "share_with_under_four_bonds": 0.0}, "largest_force_left_ev_angstrom": 0.107, "quench_ps": 13.8, "structure_from_learned_potential": {"lattice_angstrom": [[10.88, 0.0, 0.0], [0.0, 10.88, 0.0], [0.0, 0.0, 30.405]], "sites_fractional": [["Si", 0.0192, 0.0204, 0.447], ["Si", 0.2363, 0.2137, 0.4553], ["Si", 0.0296, 0.514, 0.4459], ["Si", 0.2283, 0.7306, 0.4496], ["Si", 0.5317, 0.0188, 0.4578], ["Si", 0.7144, 0.2407, 0.4536], ["Si", 0.5223, 0.5179, 0.4478], ["Si", 0.747, 0.7108, 0.4382], ["Si", 0.1393, 0.3651, 0.4066], ["Si", 0.3791, 0.1115, 0.4083], ["Si", 0.1246, 0.8747, 0.4035], ["Si", 0.3769, 0.6277, 0.4055], ["Si", 0.6193, 0.3726, 0.402], ["Si", 0.8678, 0.1313, 0.4078], ["Si", 0.6363, 0.8799, 0.4066], ["Si", 0.8895, 0.6097, 0.3966], ["Si", 0.999, 0.2521, 0.361], ["Si", 0.2527, 0.9979, 0.3593], ["Si", 0.0029, 0.7526, 0.3567], ["Si", 0.2534, 0.4994, 0.3598], ["Si", 0.4939, 0.244, 0.3596], ["Si", 0.754, 0.0035, 0.3593], ["Si", 0.5024, 0.7557, 0.3607], ["Si", 0.7477, 0.4931, 0.3565], ["Si", 0.125, 0.125, 0.3131], ["Si", 0.375, 0.375, 0.3131], ["Si", 0.125, 0.625, 0.3131], ["Si", 0.375, 0.875, 0.3131], ["Si", 0.625, 0.125, 0.3131], ["Si", 0.875, 0.375, 0.3131], ["Si", 0.625, 0.625, 0.3131], ["Si", 0.875, 0.875, 0.3131], ["Si", 0.0, 0.0, 0.2684], ["Si", 0.25, 0.25, 0.2684], ["Si", 0.0, 0.5, 0.2684], ["Si", 0.25, 0.75, 0.2684], ["Si", 0.5, 0.0, 0.2684], ["Si", 0.75, 0.25, 0.2684], ["Si", 0.5, 0.5, 0.2684], ["Si", 0.75, 0.75, 0.2684], ["Si", 0.125, 0.375, 0.2236], ["Si", 0.375, 0.125, 0.2236], ["Si", 0.125, 0.875, 0.2236], ["Si", 0.375, 0.625, 0.2236], ["Si", 0.625, 0.375, 0.2236], ["Si", 0.875, 0.125, 0.2236], ["Si", 0.625, 0.875, 0.2236], ["Si", 0.875, 0.625, 0.2236], ["Si", 0.0, 0.25, 0.1789], ["Si", 0.25, 0.0, 0.1789], ["Si", 0.0, 0.75, 0.1789], ["Si", 0.25, 0.5, 0.1789], ["Si", 0.5, 0.25, 0.1789], ["Si", 0.75, 0.0, 0.1789], ["Si", 0.5, 0.75, 0.1789], ["Si", 0.75, 0.5, 0.1789], ["Si", 0.125, 0.125, 0.1342], ["Si", 0.375, 0.375, 0.1342], ["Si", 0.125, 0.625, 0.1342], ["Si", 0.375, 0.875, 0.1342], ["Si", 0.625, 0.125, 0.1342], ["Si", 0.875, 0.375, 0.1342], ["Si", 0.625, 0.625, 0.1342], ["Si", 0.875, 0.875, 0.1342], ["Si", 0.0025, 0.9997, 0.0889], ["Si", 0.2505, 0.2496, 0.0872], ["Si", 0.9942, 0.5056, 0.0889], ["Si", 0.2488, 0.7513, 0.0909], ["Si", 0.4976, 0.0064, 0.0888], ["Si", 0.742, 0.2582, 0.0894], ["Si", 0.4996, 0.5001, 0.0869], ["Si", 0.7533, 0.7486, 0.0877], ["Si", 0.1224, 0.3818, 0.0463], ["Si", 0.3751, 0.1271, 0.0391], ["Si", 0.1333, 0.8753, 0.0438], ["Si", 0.3675, 0.6271, 0.0453], ["Si", 0.6233, 0.3794, 0.0377], ["Si", 0.8732, 0.1326, 0.0491], ["Si", 0.6337, 0.8862, 0.0469], ["Si", 0.8743, 0.6266, 0.0383], ["Si", 0.9764, 0.2749, 0.0051], ["Si", 0.2778, 0.9752, 0.9934], ["Si", 0.0301, 0.7327, 0.9975], ["Si", 0.2265, 0.5166, 0.9988], ["Si", 0.5237, 0.2267, 0.9924], ["Si", 0.7428, 0.029, 0.0009], ["Si", 0.4887, 0.7735, 0.0093], ["Si", 0.7704, 0.4804, 0.9898], ["O", 0.6411, 0.0936, 0.719], ["N", 0.6991, 0.4453, 0.8289], ["Sc", 0.6981, 0.4629, 0.6062], ["Sc", 0.1031, 0.8352, 0.6092], ["Sc", 0.1618, 0.0304, 0.8647], ["O", 0.0645, 0.5677, 0.6635], ["Sc", 0.2924, 0.229, 0.6981], ["O", 0.4241, 0.8653, 0.706], ["Sc", 0.0799, 0.0548, 0.5382], ["O", 0.4532, 0.499, 0.8902], ["O", 0.6331, 0.63, 0.7334], ["Sc", 0.2747, 0.2603, 0.8135], ["O", 0.1279, 0.1346, 0.8088], ["O", 0.8274, 0.8628, 0.746], ["O", 0.7669, 0.3308, 0.4936], ["N", 0.4493, 0.8963, 0.6162], ["O", 0.5791, 0.8836, 0.7905], ["N", 0.8727, 0.0798, 0.6618], ["O", 0.4358, 0.123, 0.6642], ["Sc", 0.2902, 0.5145, 0.7616], ["Sc", 0.4462, 0.0228, 0.8038], ["O", 0.0734, 0.8577, 0.7513], ["Sc", 0.4495, 0.5311, 0.5609], ["O", 0.8768, 0.1192, 0.758], ["Sc", 0.7766, 0.5322, 0.5113], ["O", 0.7104, 0.3377, 0.7466], ["O", 0.121, 0.5883, 0.756], ["Sc", 0.5064, 0.2757, 0.6285], ["O", 0.4563, 0.7824, 0.8841], ["O", 0.4039, 0.1866, 0.5751], ["O", 0.4953, 0.925, 0.4992], ["O", 0.229, 0.4404, 0.8199], ["Sc", 0.0431, 0.2114, 0.7575], ["Sc", 0.0679, 0.7119, 0.7063], ["O", 0.2135, 0.2014, 0.6359], ["O", 0.3391, 0.9803, 0.8566], ["O", 0.9959, 0.06, 0.8932], ["O", 0.4869, 0.2519, 0.9401], ["N", 0.443, 0.2786, 0.8458], ["O", 0.7661, 0.6242, 0.6395], ["O", 0.7302, 0.8518, 0.5658], ["O", 0.4011, 0.8805, 0.9829], ["N", 0.9459, 0.3759, 0.779], ["N", 0.3712, 0.1402, 0.7589], ["Sc", 0.3602, 0.7493, 0.6506], ["Sc", 0.4283, 0.945, 0.914], ["N", 0.1208, 0.1187, 0.4709], ["O", 0.1212, 0.083, 0.7109], ["Sc", 0.3357, 0.058, 0.6131], ["O", 0.3033, 0.2595, 0.501], ["O", 0.6942, 0.6856, 0.8765], ["Sc", 0.1748, 0.628, 0.542], ["O", 0.6764, 0.6076, 0.5571], ["Sc", 0.832, 0.9359, 0.624], ["Sc", 0.5916, 0.1974, 0.8767], ["Sc", 0.4733, 0.7457, 0.7553], ["O", 0.9606, 0.3021, 0.6845], ["Sc", 0.7686, 0.511, 0.7664], ["Sc", 0.6233, 0.7761, 0.5126], ["O", 0.9432, 0.8191, 0.6663], ["Sc", 0.0195, 0.2604, 0.8987], ["O", 0.1854, 0.3415, 0.7367], ["Sc", 0.0457, 0.4926, 0.8174], ["O", 0.5615, 0.7, 0.9722], ["O", 0.8782, 0.3739, 0.9835], ["O", 0.3952, 0.6386, 0.8038], ["N", 0.0136, 0.7009, 0.5693], ["Sc", 0.9309, 0.3281, 0.5334], ["Sc", 0.0241, 0.1821, 0.6358], ["Sc", 0.5018, 0.4604, 0.8278], ["Sc", 0.6198, 0.741, 0.6072], ["O", 0.375, 0.6251, 0.7123], ["O", 0.7908, 0.2054, 0.8729], ["Sc", 0.9405, 0.5824, 0.614], ["N", 0.637, 0.6186, 0.4635], ["O", 0.487, 0.7181, 0.5492], ["Sc", 0.8105, 0.5372, 0.8731], ["Sc", 0.5406, 0.241, 0.7557], ["N", 0.0538, 0.2249, 0.5669], ["Sc", 0.7763, 0.726, 0.6981], ["O", 0.6681, 0.3335, 0.6562], ["O", 0.6325, 0.1231, 0.986], ["O", 0.8112, 0.7345, 0.4885], ["N", 0.9766, 0.9552, 0.583], ["O", 0.9639, 0.4775, 0.4923], ["Sc", 0.7934, 0.2794, 0.8081], ["Sc", 0.7273, 0.0015, 0.7716], ["Sc", 0.2406, 0.941, 0.7306], ["O", 0.2622, 0.7688, 0.5002], ["Sc", 0.4918, 0.2749, 0.5208], ["O", 0.4771, 0.4551, 0.4941], ["N", 0.8614, 0.4443, 0.5756], ["Sc", 0.5086, 0.5106, 0.6948], ["O", 0.8121, 0.9161, 0.836], ["N", 0.2671, 0.4772, 0.5616], ["N", 0.5516, 0.3777, 0.5747], ["O", 0.7264, 0.5139, 0.9394], ["O", 0.1975, 0.2413, 0.8821], ["O", 0.9686, 0.4252, 0.8754], ["Sc", 0.023, 0.4535, 0.7156], ["Sc", 0.3651, 0.8529, 0.5503], ["Sc", 0.8063, 0.03, 0.8903], ["O", 0.0289, 0.2005, 0.9624], ["O", 0.9672, 0.9527, 0.4918], ["O", 0.5019, 0.6096, 0.6341], ["O", 0.9941, 0.8153, 0.9557], ["N", 0.6019, 0.1502, 0.4775], ["O", 0.8904, 0.5992, 0.725], ["Sc", 0.9627, 0.8115, 0.8083], ["O", 0.6815, 0.8532, 0.6596], ["Sc", 0.3036, 0.7843, 0.8386], ["O", 0.1958, 0.8277, 0.6739], ["Sc", 0.3502, 0.3488, 0.9073], ["Sc", 0.9046, 0.8312, 0.5371], ["Sc", 0.0323, 0.9954, 0.9547], ["Sc", 0.9542, 0.9753, 0.7123], ["Sc", 0.5652, 0.6203, 0.9166], ["O", 0.2227, 0.9717, 0.5697], ["O", 0.128, 0.6238, 0.9835], ["O", 0.2775, 0.4389, 0.958], ["N", 0.2258, 0.9984, 0.9414], ["Sc", 0.5396, 0.9718, 0.6747], ["O", 0.1281, 0.6197, 0.4648], ["O", 0.6304, 0.1458, 0.8053], ["Sc", 0.6329, 0.8419, 0.8534], ["O", 0.8245, 0.0008, 0.9569], ["O", 0.2606, 0.7335, 0.5909], ["O", 0.9165, 0.6358, 0.8236], ["Sc", 0.2348, 0.2979, 0.5675], ["O", 0.3356, 0.8698, 0.7826], ["O", 0.4608, 0.418, 0.7609], ["N", 0.5985, 0.0067, 0.8883], ["O", 0.1229, 0.8457, 0.8438], ["Sc", 0.7838, 0.2227, 0.6951], ["O", 0.4108, 0.3633, 0.6756]]}, "structure_after_r2scan": {"lattice_angstrom": [[10.88, 0.0, 0.0], [0.0, 10.88, 0.0], [0.0, 0.0, 30.405]], "sites_fractional": [["Si", 0.0142, 0.0186, 0.4464], ["Si", 0.2308, 0.2113, 0.4516], ["Si", 0.0226, 0.5132, 0.4449], ["Si", 0.2231, 0.7288, 0.4483], ["Si", 0.5266, 0.0152, 0.4565], ["Si", 0.7096, 0.2381, 0.4526], ["Si", 0.5194, 0.5154, 0.4465], ["Si", 0.7426, 0.7112, 0.4391], ["Si", 0.1339, 0.3649, 0.4059], ["Si", 0.3762, 0.1084, 0.4072], ["Si", 0.1208, 0.874, 0.4033], ["Si", 0.3729, 0.626, 0.4054], ["Si", 0.6177, 0.3708, 0.4012], ["Si", 0.8646, 0.1301, 0.4077], ["Si", 0.6343, 0.8791, 0.4062], ["Si", 0.8839, 0.6117, 0.3965], ["Si", 0.9966, 0.2502, 0.3604], ["Si", 0.2501, 0.9958, 0.3584], ["Si", 0.0014, 0.7512, 0.3563], ["Si", 0.2504, 0.4982, 0.3593], ["Si", 0.4924, 0.2421, 0.3588], ["Si", 0.7528, 0.0025, 0.3589], ["Si", 0.5006, 0.7536, 0.3605], ["Si", 0.7458, 0.4919, 0.3561], ["Si", 0.125, 0.125, 0.3131], ["Si", 0.375, 0.375, 0.3131], ["Si", 0.125, 0.625, 0.3131], ["Si", 0.375, 0.875, 0.3131], ["Si", 0.625, 0.125, 0.3131], ["Si", 0.875, 0.375, 0.3131], ["Si", 0.625, 0.625, 0.3131], ["Si", 0.875, 0.875, 0.3131], ["Si", 0.0, 0.0, 0.2684], ["Si", 0.25, 0.25, 0.2684], ["Si", 0.0, 0.5, 0.2684], ["Si", 0.25, 0.75, 0.2684], ["Si", 0.5, 0.0, 0.2684], ["Si", 0.75, 0.25, 0.2684], ["Si", 0.5, 0.5, 0.2684], ["Si", 0.75, 0.75, 0.2684], ["Si", 0.125, 0.375, 0.2236], ["Si", 0.375, 0.125, 0.2236], ["Si", 0.125, 0.875, 0.2236], ["Si", 0.375, 0.625, 0.2236], ["Si", 0.625, 0.375, 0.2236], ["Si", 0.875, 0.125, 0.2236], ["Si", 0.625, 0.875, 0.2236], ["Si", 0.875, 0.625, 0.2236], ["Si", 0.0, 0.25, 0.1789], ["Si", 0.25, 0.0, 0.1789], ["Si", 0.0, 0.75, 0.1789], ["Si", 0.25, 0.5, 0.1789], ["Si", 0.5, 0.25, 0.1789], ["Si", 0.75, 0.0, 0.1789], ["Si", 0.5, 0.75, 0.1789], ["Si", 0.75, 0.5, 0.1789], ["Si", 0.125, 0.125, 0.1342], ["Si", 0.375, 0.375, 0.1342], ["Si", 0.125, 0.625, 0.1342], ["Si", 0.375, 0.875, 0.1342], ["Si", 0.625, 0.125, 0.1342], ["Si", 0.875, 0.375, 0.1342], ["Si", 0.625, 0.625, 0.1342], ["Si", 0.875, 0.875, 0.1342], ["Si", 0.0022, 0.9993, 0.0894], ["Si", 0.2506, 0.2494, 0.0872], ["Si", 0.9956, 0.5024, 0.0888], ["Si", 0.2501, 0.7525, 0.0911], ["Si", 0.4957, 0.006, 0.0884], ["Si", 0.744, 0.2562, 0.0895], ["Si", 0.5003, 0.5013, 0.0873], ["Si", 0.7526, 0.7478, 0.0878], ["Si", 0.1243, 0.3796, 0.0451], ["Si", 0.3698, 0.1251, 0.0378], ["Si", 0.1289, 0.8739, 0.0442], ["Si", 0.373, 0.6335, 0.0457], ["Si", 0.6223, 0.3771, 0.0389], ["Si", 0.8753, 0.1303, 0.0485], ["Si", 0.6302, 0.8831, 0.0467], ["Si", 0.874, 0.6237, 0.0394], ["Si", 0.9799, 0.2702, 0.0031], ["Si", 0.2656, 0.9737, 0.992], ["Si", 0.028, 0.7286, 0.9988], ["Si", 0.2318, 0.5241, 0.0023], ["Si", 0.5239, 0.2249, 0.994], ["Si", 0.7379, 0.0256, 0.0027], ["Si", 0.485, 0.7809, 0.0051], ["Si", 0.7737, 0.4739, 0.993], ["O", 0.6266, 0.081, 0.7198], ["N", 0.6939, 0.4332, 0.827], ["Sc", 0.6839, 0.4585, 0.6065], ["Sc", 0.0933, 0.8346, 0.6101], ["Sc", 0.1426, 0.9887, 0.8698], ["O", 0.0524, 0.5571, 0.6607], ["Sc", 0.2717, 0.2028, 0.7001], ["O", 0.4086, 0.852, 0.7075], ["Sc", 0.0733, 0.0529, 0.5373], ["O", 0.4431, 0.5139, 0.8868], ["O", 0.6198, 0.6157, 0.7328], ["Sc", 0.2733, 0.2312, 0.8298], ["O", 0.0903, 0.1484, 0.8283], ["O", 0.8147, 0.8499, 0.7479], ["O", 0.7599, 0.3268, 0.4934], ["N", 0.4357, 0.8874, 0.6171], ["O", 0.5662, 0.8655, 0.7897], ["N", 0.8577, 0.0677, 0.6657], ["O", 0.426, 0.1183, 0.6632], ["Sc", 0.274, 0.4767, 0.7545], ["Sc", 0.4264, 0.9981, 0.8041], ["O", 0.0571, 0.8347, 0.753], ["Sc", 0.4458, 0.5293, 0.5581], ["O", 0.8678, 0.1053, 0.7627], ["Sc", 0.7688, 0.5304, 0.5122], ["O", 0.6979, 0.3184, 0.7473], ["O", 0.1102, 0.5672, 0.7535], ["Sc", 0.4795, 0.2758, 0.6288], ["O", 0.4197, 0.8007, 0.8717], ["O", 0.3757, 0.1924, 0.5762], ["O", 0.4902, 0.9233, 0.4988], ["O", 0.2074, 0.4009, 0.8108], ["Sc", 0.0386, 0.1986, 0.7672], ["Sc", 0.0507, 0.6929, 0.7065], ["O", 0.179, 0.1371, 0.6458], ["O", 0.321, 0.0383, 0.8567], ["O", 0.9814, 0.0389, 0.8958], ["O", 0.4914, 0.255, 0.9418], ["N", 0.4431, 0.2882, 0.8491], ["O", 0.7536, 0.6211, 0.6384], ["O", 0.7192, 0.8466, 0.5667], ["O", 0.392, 0.8863, 0.9814], ["N", 0.9292, 0.363, 0.7736], ["N", 0.3545, 0.1234, 0.7614], ["Sc", 0.3457, 0.7354, 0.6509], ["Sc", 0.4077, 0.9476, 0.9101], ["N", 0.1172, 0.1171, 0.4696], ["O", 0.1081, 0.0634, 0.726], ["Sc", 0.3188, 0.0522, 0.6134], ["O", 0.302, 0.2607, 0.4963], ["O", 0.6733, 0.6659, 0.875], ["Sc", 0.1634, 0.6314, 0.5406], ["O", 0.6602, 0.6001, 0.5567], ["Sc", 0.8212, 0.9239, 0.6275], ["Sc", 0.581, 0.1856, 0.8766], ["Sc", 0.459, 0.7243, 0.7538], ["O", 0.9239, 0.3042, 0.6713], ["Sc", 0.7606, 0.4934, 0.7646], ["Sc", 0.6146, 0.7745, 0.5128], ["O", 0.9296, 0.8101, 0.6672], ["Sc", 0.0272, 0.2434, 0.892], ["O", 0.1564, 0.3246, 0.7271], ["Sc", 0.0339, 0.4751, 0.8119], ["O", 0.5499, 0.7251, 0.9624], ["O", 0.8804, 0.3705, 0.9843], ["O", 0.3775, 0.6098, 0.8001], ["N", 0.0008, 0.7052, 0.5696], ["Sc", 0.9212, 0.3269, 0.5319], ["Sc", 0.9996, 0.1654, 0.6305], ["Sc", 0.4959, 0.4558, 0.8257], ["Sc", 0.6055, 0.7362, 0.6076], ["O", 0.3627, 0.6098, 0.7101], ["O", 0.7731, 0.1875, 0.8715], ["Sc", 0.9267, 0.5813, 0.613], ["N", 0.6319, 0.6174, 0.4623], ["O", 0.4782, 0.7172, 0.5489], ["Sc", 0.8044, 0.5236, 0.8704], ["Sc", 0.526, 0.2222, 0.7563], ["N", 0.0496, 0.2258, 0.5651], ["Sc", 0.7608, 0.7154, 0.6989], ["O", 0.6349, 0.3419, 0.6602], ["O", 0.6323, 0.1223, 0.9868], ["O", 0.8036, 0.7332, 0.49], ["N", 0.9652, 0.9646, 0.5855], ["O", 0.9586, 0.4751, 0.4916], ["Sc", 0.7815, 0.2637, 0.8079], ["Sc", 0.7108, 0.9891, 0.773], ["Sc", 0.2228, 0.916, 0.733], ["O", 0.2556, 0.7663, 0.4993], ["Sc", 0.4869, 0.2719, 0.5193], ["O", 0.4774, 0.4496, 0.4928], ["N", 0.8478, 0.4437, 0.5736], ["Sc", 0.4974, 0.49, 0.6934], ["O", 0.7954, 0.8983, 0.837], ["N", 0.2611, 0.4813, 0.5564], ["N", 0.5423, 0.3698, 0.5738], ["O", 0.7277, 0.5062, 0.9424], ["O", 0.2047, 0.2733, 0.892], ["O", 0.9554, 0.403, 0.8693], ["Sc", 0.0059, 0.4307, 0.7089], ["Sc", 0.3554, 0.8502, 0.55], ["Sc", 0.7919, 0.0148, 0.8909], ["O", 0.0239, 0.1947, 0.9596], ["O", 0.9608, 0.9524, 0.4918], ["O", 0.4917, 0.598, 0.6322], ["O", 0.9847, 0.8085, 0.9572], ["N", 0.5961, 0.1476, 0.4758], ["O", 0.8787, 0.5881, 0.7225], ["Sc", 0.9405, 0.7951, 0.8077], ["O", 0.6659, 0.8449, 0.6608], ["Sc", 0.2833, 0.7353, 0.8355], ["O", 0.1811, 0.8135, 0.6749], ["Sc", 0.358, 0.3617, 0.9118], ["Sc", 0.8928, 0.836, 0.538], ["Sc", 0.0129, 0.991, 0.9584], ["Sc", 0.9418, 0.967, 0.7169], ["Sc", 0.5713, 0.5946, 0.9216], ["O", 0.2127, 0.9656, 0.568], ["O", 0.1297, 0.6241, 0.9835], ["O", 0.3039, 0.4574, 0.9633], ["N", 0.2093, 0.985, 0.9396], ["Sc", 0.5226, 0.9614, 0.6757], ["O", 0.1204, 0.6201, 0.4631], ["O", 0.6128, 0.1309, 0.8061], ["Sc", 0.6139, 0.8271, 0.8536], ["O", 0.8121, 0.9897, 0.9579], ["O", 0.248, 0.7308, 0.5907], ["O", 0.901, 0.6183, 0.8206], ["Sc", 0.2263, 0.3037, 0.5572], ["O", 0.3168, 0.8482, 0.786], ["O", 0.4554, 0.4018, 0.7571], ["N", 0.5839, 0.9936, 0.8882], ["O", 0.1091, 0.8193, 0.8442], ["Sc", 0.7664, 0.219, 0.6943], ["O", 0.3751, 0.3561, 0.674]]}, "definitions": "The barrier for holes is the channel's valence edge less the insulator's, and that for electrons is the insulator's conduction edge less the channel's. By our own rule, the glass's valence edge passes over one filled level for every 20 anions, which in oxides usually puts it 0.2 to 0.7 eV under the highest, and with nitrogen can put it further. Its conduction edge passes over up to as many empty levels that are spread over fewer than ten atoms.", "run_times": ["r²SCAN and HSE06 on the channel's crystal in our DFT code (8 atoms): 26 s on 16 vCPUs (Intel Xeon).", "melt, quench and vibrations of the glass with PET-MAD, 6 runs (111 atoms): 2,150 to 3,052 s each on 4 vCPUs (AMD EPYC).", "r²SCAN relaxation of the glass in our DFT code, 6 runs (111 atoms): 110 to 564 s each on 16 vCPUs (AMD EPYC).", "levels of the glass in our DFT code, once with HSE06 and twice with dielectric-dependent PBE0, 6 runs (111 atoms): 247 to 531 s each on 16 vCPUs (AMD EPYC).", "melt and quench of the insulator on the channel with PET-MAD, 10 runs (223 atoms): 860 to 1,431 s each on 16 vCPUs (AMD EPYC, Intel Xeon).", "r²SCAN relaxation of the stack in our DFT code, 10 runs (223 atoms): 132 to 344 s each on 16 vCPUs (Intel Xeon)."]}